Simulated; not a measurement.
{"title": "Sn dissolved in ε-TaN", "series": ["Guests in ε-TaN, between the sites", "Guests in ε-TaN, on the N site", "Guests in ε-TaN, on the Ta site", "Sn in conducting nitrides, between the sites", "Sn in conducting nitrides, on a metal's site", "Sn in conducting nitrides, on a non-metal's site"], "method": "Plane-wave PAW DFT in our DFT code, in a neutral periodic cell of the ideal crystal, of fixed size, at 0 K, with no zero-point energy or spin–orbit coupling. The learned potentials PET-MAD-S 1.6 and PET-OMat-S 1.0 proposed starting structures, and give none of the values. r²SCAN relaxed them with quicker settings: a 2×2×2 k-mesh, a smearing of 0.2 eV, coarser grids, larger cores for a host's late metals, and plane waves that fade out around 390 eV. r²SCAN's energies are single points at those structures, on a 5×4×4 mesh (interpolated from a coarser one) with that cutoff at 510 eV and a search for lower electronic and magnetic states, and are extrapolated from a smearing of 0.1 eV to none. PBEsol, RPBE and optB86b-vdW gave single points on the coarse mesh, with spin only where r²SCAN has moments and with those structures stretched to each one's own lattice, and take r²SCAN's correction for the mesh. Tantalum has 13 valence electrons.", "definitions": "A solution energy is that of putting one guest atom in the crystal, and is positive where that costs energy. The guest comes from white (β) Sn. A removed host atom goes to a reservoir at either of two limits. Each is where the host meets that pure element (body-centred cubic Ta; N₂ gas) or, if that comes first, where the other element's vacancies cost nothing. Each method has its own limits, which are named as in r²SCAN. These are outer bounds, which ignore antisites, the host's other compounds and any that the guest would form. A relaxation volume is by how much the defect would swell the crystal at a fixed shape (which the bulk modulus also assumes), from the cell's pressure. The strain energy is roughly what that swelling would take off the solution energy, and hasn't been taken off. A route's highest saddle includes the making of any vacancy, and so is its activation energy in equilibrium, along its easiest direction. Routes and sites that aren't listed aren't compared, and may be lower.", "known_errors": "These solution energies haven't been checked against measurements. Interstitials' barriers in compounds haven't been checked against measurements. In compounds, activation energies were on average 51% off the measured ones, and 9 of 10 were too high. That misses our mark for the values. In tests, a final mesh 1.6 times as dense moved 9 solution energies by 0.03 eV on average (0.9% of their size, and 0.06 eV at most). Cells of twice the size moved 15 solution energies by 0.05 eV on average (1.4% of their size, and 0.19 eV at most). VASP in our DFT code's place moved 9 solution energies by 0.01 eV on average (0.3% of their size, and 0.03 eV at most).", "doubts": ["Some of these results are doubtful; see the notes after them."], "host": {"name": "ε-TaN", "structure": "the hexagonal ε phase", "space_group": "P-62m (189)", "r²SCAN lattice constants, Å": [5.201, 5.201, 2.909], "r²SCAN bulk modulus, GPa": 324, "supercell": "270 sites, at least 14.55 Å from their images", "formation energy, eV per atom": {"r²SCAN": -1.35, "PBEsol": -1.34, "RPBE": -0.98, "optB86b-vdW": -1.34}, "r²SCAN mean Bader charges, e": {"Ta": 1.72, "N": -1.72}, "r²SCAN chemical potentials, in eV from the pure elements'": {"Ta-rich": {"Ta": 0.0, "N": -2.7}, "N-rich": {"Ta": -2.7, "N": 0.0}}}, "sites": {"on the Ta site": {"solution energy, eV": {"against pure Ta": {"r²SCAN": 4.21, "PBEsol": 3.91, "RPBE": 3.87, "optB86b-vdW": 3.96}, "Ta-rich": {"r²SCAN": 4.21, "PBEsol": 3.91, "RPBE": 3.87, "optB86b-vdW": 3.96}, "N-rich": {"r²SCAN": 1.51, "PBEsol": 1.22, "RPBE": 1.91, "optB86b-vdW": 1.28}}, "agreement": "r²SCAN, PBEsol, RPBE and optB86b-vdW put its value against pure Ta from 3.87 to 4.21 eV, a spread of 8% of r²SCAN's value.", "in r²SCAN": {"guest's nearest atoms' distances, Å": {"N": [2.22, 2.22, 2.23]}, "guest's Bader charge, e": 0.77, "guest's Bader volume, Å³": 16.9, "guest's moment, μB": 0.0, "relaxation volume, Å³": 3.9, "those distances in the perfect crystal, Å": {"N": [2.04, 2.04, 2.04]}, "guest's distance from the site, Å": 0.0, "largest move of a host atom, Å": 0.19, "strain energy of the fixed cell, eV": 0.0, "atoms around the guest (x y z from it, Å)": "N -1.11 -1.93 0.00; N -1.11 1.93 0.00; N 2.23 0.00 0.00; Ta 0.00 0.00 2.91; Ta 0.00 0.00 -2.91; N -3.15 0.00 0.00; N 1.58 -2.73 0.00; N 1.58 2.73 0.00; Ta -2.62 -1.52 1.46; Ta -2.62 1.52 1.46; Ta -2.62 -1.52 -1.46; Ta -2.62 1.52 -1.46; Ta 2.63 -1.51 1.46; Ta 2.63 -1.51 -1.46; Ta 2.63 1.51 1.46; Ta 2.63 1.51 -1.46; Ta -0.01 -3.04 1.46; Ta -0.01 -3.04 -1.46; Ta -0.01 3.04 1.46; Ta -0.01 3.04 -1.46", "each Wyckoff site's energy over the lowest, with the quicker settings, eV": [["1a", 0.0], ["2d", 1.89]]}}, "on the N site": {"solution energy, eV": {"against pure N": {"r²SCAN": 11.76, "PBEsol": 11.36, "RPBE": 10.56, "optB86b-vdW": 11.31}, "Ta-rich": {"r²SCAN": 9.06, "PBEsol": 8.67, "RPBE": 8.59, "optB86b-vdW": 8.63}, "N-rich": {"r²SCAN": 11.76, "PBEsol": 11.36, "RPBE": 10.56, "optB86b-vdW": 11.31}}, "agreement": "r²SCAN, PBEsol, RPBE and optB86b-vdW put its value against pure N from 10.56 to 11.76 eV, a spread of 10% of r²SCAN's value.", "in r²SCAN": {"guest's nearest atoms' distances, Å": {"Ta": [2.42, 2.53, 2.53, 2.65, 2.65, 2.98], "N": [2.84, 2.84, 2.84]}, "guest's Bader charge, e": -0.67, "guest's Bader volume, Å³": 19.4, "guest's moment, μB": 0.0, "relaxation volume, Å³": 21.2, "those distances in the perfect crystal, Å": {"Ta": [2.04, 2.16, 2.16, 2.16, 2.16]}, "guest's distance from the site, Å": 0.67, "largest move of a host atom, Å": 1.02, "strain energy of the fixed cell, eV": 0.15, "atoms around the guest (x y z from it, Å)": "Ta 1.16 -2.01 0.69; Ta 0.83 1.99 -1.32; Ta -2.14 0.27 -1.32; Ta -2.00 0.24 1.72; Ta 0.79 1.86 1.72; N 2.36 1.56 0.23; N -0.36 0.61 -2.75; N -2.54 -1.26 0.23; Ta 0.67 -1.16 -2.66; N -0.31 0.54 3.15; N 2.98 -1.22 0.23; N -0.44 -3.19 0.23; N 0.18 3.32 0.23; N -2.96 1.50 0.23"}}, "added, as an interstitial": {"solution energy, eV": {"r²SCAN": 11.65, "PBEsol": 11.24, "RPBE": 10.96, "optB86b-vdW": 11.09}, "agreement": "r²SCAN, PBEsol, RPBE and optB86b-vdW put it from 10.96 to 11.65 eV, a spread of 6% of r²SCAN's value.", "in r²SCAN": {"form": "The guest is on a site of N, 0.68 Å from its centre. Empty or shared site: Ta (1.4 Å from the guest). An atom of Ta (2.4 Å from the guest) lies off the sites, 2.03 Å from an atom of N. An atom of N (2.9 Å from the guest) lies off the sites, 2.01 Å from an atom of Ta.", "guest's nearest atoms' distances, Å": {"Ta": [2.42, 2.53, 2.53, 2.7, 2.7, 2.96], "N": [2.82, 2.85, 2.86, 2.86]}, "guest's Bader charge, e": -0.63, "guest's Bader volume, Å³": 19.4, "guest's moment, μB": 0.0, "relaxation volume, Å³": 27.3, "atoms around the guest (x y z from it, Å)": "Ta 1.16 -2.00 -0.71; Ta -2.16 0.28 1.30; Ta 0.83 2.01 1.30; Ta -2.06 0.21 -1.73; Ta 0.84 1.89 -1.73; N -0.36 0.63 2.72; N 2.37 1.57 -0.24; N -2.55 -1.27 -0.24; N -1.18 2.04 -1.63; Ta 0.66 -1.16 2.64; N 2.97 -1.21 -0.26; N -0.44 -3.18 -0.26; N -0.27 0.47 -3.26; N -3.05 1.50 -0.18; N 0.23 3.39 -0.18", "strain energy of the fixed cell, eV": 0.25}}}, "compared": {"Ta-rich": {"lowest of these sites": {"r²SCAN": "Ta site", "PBEsol": "Ta site", "RPBE": "Ta site", "optB86b-vdW": "Ta site"}, "each route's highest saddle over the guest on its lowest site, eV": {"as an interstitial": {"r²SCAN": 10.95, "PBEsol": 10.53, "RPBE": 10.37, "optB86b-vdW": 10.3}, "by Ta vacancies": {"r²SCAN": 7.64, "PBEsol": 7.67, "RPBE": 6.73, "optB86b-vdW": 7.47}}, "lowest of these routes": {"r²SCAN": "by Ta vacancies", "PBEsol": "by Ta vacancies", "RPBE": "by Ta vacancies", "optB86b-vdW": "by Ta vacancies"}}, "N-rich": {"lowest of these sites": {"r²SCAN": "Ta site", "PBEsol": "Ta site", "RPBE": "Ta site", "optB86b-vdW": "Ta site"}, "each route's highest saddle over the guest on its lowest site, eV": {"as an interstitial": {"r²SCAN": 13.65, "PBEsol": 13.22, "RPBE": 12.33, "optB86b-vdW": 12.98}, "by Ta vacancies": {"r²SCAN": 4.94, "PBEsol": 4.98, "RPBE": 4.76, "optB86b-vdW": 4.79}}, "lowest of these routes": {"r²SCAN": "by Ta vacancies", "PBEsol": "by Ta vacancies", "RPBE": "by Ta vacancies", "optB86b-vdW": "by Ta vacancies"}}}, "notes_on_the_results": {"doubts": ["The route as an interstitial has doubts, which its own record lists.", "The route by Ta vacancies has doubts, which its own record lists."]}, "run_times": ["r²SCAN relaxation of the perfect supercell, in our DFT code (270 atoms): 568 s on 16 vCPUs (AMD EPYC).", "r²SCAN single points at the full cutoff, on the fine mesh with a search for lower electronic states, and on the coarse mesh, in our DFT code (270 atoms): 63 s on one H200.", "single points in PBEsol, RPBE, optB86b-vdW, in our DFT code, 3 runs (270 atoms): 1,193 to 4,563 s each on 8 vCPUs (AMD EPYC, Intel Xeon).", "relaxations of a reference crystal or molecule in each functional, in our DFT code, 8 runs (1 to 6 atoms): 5 to 84 s each on 8 vCPUs (AMD EPYC, Intel Xeon).", "a search for single sites' forms with the learned potential PET-OMat-S 1.0, which only proposes structures, 2 runs (270 atoms): 205 to 364 s each on 4 vCPUs (Intel Xeon).", "r²SCAN relaxations of one site, in our DFT code, 2 runs (270 atoms): 549 to 1,309 s each on 8 vCPUs (AMD EPYC, Intel Xeon).", "r²SCAN single points at the full cutoff, on the fine mesh with a search for lower electronic states, and on the coarse mesh, in our DFT code, 7 runs (270 to 271 atoms): 74 to 147 s each on one H100.", "a search for forms and paths with the learned potential PET-OMat-S 1.0, which only proposes structures, 2 runs (271 atoms): 5,041 to 7,121 s each on 8 vCPUs (AMD EPYC).", "a stretch of the search for the lowest path, which is many r²SCAN relaxations and elastic bands, in our DFT code, 10 runs (271 atoms): 2,893 to 9,377 s each on 16 vCPUs (AMD EPYC, Intel Xeon).", "a stretch of the search for the lowest path, which is many r²SCAN relaxations and elastic bands, in our DFT code, 4 runs (271 atoms): 636 to 3,007 s each on one H100.", "a search for forms and paths with the learned potential PET-MAD-S 1.6, which only proposes structures (271 atoms): 7,597 s on 16 vCPUs (Intel Xeon).", "single points in PBEsol, RPBE, optB86b-vdW, in our DFT code (271 atoms): 153 s on one H100."]}